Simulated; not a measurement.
{"series": "Crystals of M(C12H26O6)(hfac)2 (C12H26O6 is COCCOCCOCCOCCOCCOC; hfac is FC(F)(F)C(=O)C=C([O-])C(F)(F)F)", "what_changes": "the metal M, or the crystal's form", "about": "These values are gathered from the members' own records, and the series may have further members that aren't given here. A pair of members is compared in the methods that have both. The methods disagree on it if two put it in opposite orders, each by more than any stated margin, and it's otherwise too close to tell if one is within that margin. Signs are counted likewise. A percentage is null where the mean size is within the margin. Agreement between methods doesn't show that they're right.", "quantities": [{"quantity": "the static energy of sublimation, in kJ/mol", "methods_and_checks": ["Plane-wave PAW DFT in VASP 6.6.1, at 520 eV, without spin–orbit coupling. rev-vdW-DF2 relaxed the crystal, with its cell and in its starting symmetry unless a mode at Γ proved clearly unstable, and the free molecule. r²SCAN-D4, r²SCAN+rVV10 and, in all but the dearest crystals, PBE0-D4 are single points on those structures. The compound is taken to stay this crystal and to evaporate whole: melting, other crystal forms, the loss of a ligand and decomposition weren't calculated, so a value doesn't show that it can be sublimed. In a check against measurements, rev-vdW-DF2 met our marks for enthalpies and temperatures, but missed our mark for changes between like compounds. They're mostly halides, carbonyls, cyclopentadienyls and β-diketonates, with no amide or alkoxide. Some vibrations, single points and gases' shapes were redone after its first scores. On 69 measured crystals the enthalpy's mean error was 13% in rev-vdW-DF2, 13% in r²SCAN-D4, 19% in r²SCAN+rVV10 and 11% in PBE0-D4, with biases of +8%, +3%, +17% and +3%. Part of that is the measurements', as two of one compound differ by 13% on average, in the 39 that have several. In rev-vdW-DF2 the change between 92 like pairs was off by 14 kJ/mol (81% of its mean size), with the right sign in 40 of the 53 changes of 10 kJ/mol or more. On 29, the kelvins at which a measured pressure is reached were off by 8%, 12%, 8% and 12%, in that order of methods, and the pressures by a mean 1.0, 1.6, 1.0 and 1.7 powers of ten. For the 16 metal-organics, hypothetical packings included, log10 of the calculated pressure over the measured one averaged +1.2, +1.9, +0.1 and +2.4, and 9 M(acac)3's entropies of sublimation were 12 to 20% too high, which r²SCAN+rVV10's high enthalpies offset. Hypothetical packings were off by 24% in 25 enthalpies and 15% in 6 temperatures, in rev-vdW-DF2. The worst temperature, ZrBr4's, was off by -44%."], "members": [{"member": "Ca(C12H26O6)(hfac)2 in C2/c, hypothetical, packed as its analogue in COD 2005749", "rev-vdW-DF2": 143.1, "r²SCAN-D4": 130.1, "r²SCAN+rVV10": 163.9}, {"member": "Sr(C12H26O6)(hfac)2 in C2/c, hypothetical, packed as its analogue in COD 2005749", "rev-vdW-DF2": 150.5, "r²SCAN-D4": 137.5, "r²SCAN+rVV10": 171.7}, {"member": "Ba(C12H26O6)(hfac)2 in C2/c, COD 2005749", "rev-vdW-DF2": 160.3, "r²SCAN-D4": 148.4, "r²SCAN+rVV10": 182.6}], "agreement": {"margin": 2.0, "all methods": {"on_each_member's_sign": {"agree": 3, "disagree": 0}, "on_each_pair's_order": {"agree": 3, "disagree": 0}}, "r²SCAN-D4 against rev-vdW-DF2": {"on_each_member's_sign": {"agree": 3, "disagree": 0}, "on_each_pair's_order": {"agree": 3, "disagree": 0}, "mean_difference": -12.6, "mean_absolute_difference_as_percent_of_the_mean_size": 8.3, "mean_absolute_difference_in_changes_between_members_as_percent_of_their_mean_size": 6.4}, "r²SCAN+rVV10 against rev-vdW-DF2": {"on_each_member's_sign": {"agree": 3, "disagree": 0}, "on_each_pair's_order": {"agree": 3, "disagree": 0}, "mean_difference": 21.4, "mean_absolute_difference_as_percent_of_the_mean_size": 14.2, "mean_absolute_difference_in_changes_between_members_as_percent_of_their_mean_size": 8.7}}}]}